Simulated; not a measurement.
{"material": "amorphous Si₆₀Ca₄₀ oxynitride with 41% N", "family": "silicate glasses and oxynitrides", "design": {"base": "Si", "second": "Ca", "second_percent": 40, "third": null, "third_percent": 0, "fourth": null, "fourth_percent": 0, "nitrogen": 41}, "nominal_atomic_percent": {"Ca": 17.18, "N": 23.39, "O": 33.65, "Si": 25.78}, "method": "One cell of this glass, which learned potentials quenched from the melt and DFT then relaxed. One cell's values scatter about the glass's. Springs kept the hot anions from pairing. So fast a quench leaves more disorder than a real glass has, and the composition may really crystallise or unmix. VASP then calculated the cells in r²SCAN+rVV10 at one k-point, without spin. A cell counts as relaxed if no force is over 0.15 eV/Å. A learned potential proposes how the ions follow a strain or a field, and directions in which it slides are pinned. That can leave one cell's modulus a fifth too high. The moduli are Voigt's averages, an upper bound. Neighbours are counted within 1.32 times the cation's usual distance to its three nearest anions, and their means are over the cations. The mean bond length averages each kind of bond's median. The formation energy is from the elements' crystals and molecules, whose runs had their own cutoff and k-meshes, with no correction. The electrons' responses are plain r²SCAN's. The spectrum is of independent electrons on a finer mesh, with the empty bands raised by HSE06's shift. Tauc's line is fitted where α is 30,000 to 200,000 per cm, and no gap is given where it ends well below the cells' lowest transitions. The index is at 633 nm, from ε∞ in a finite field, with that spectrum's dispersion.", "check_against_measurements": {"summary": "Against measurements on dense films and bulk glasses of oxides and oxynitrides, this method's mean error, and its root-mean-square error in a change, were: density 1% low and 5% (45 cases); Young's modulus 18% low and 21% (29 cases); index 1% high and 3% (34 cases); dielectric constant κ 3% low and 37% (76 cases); Tauc gap 13% low and 23% (31 cases, and 1 with no value). Over amorphous materials of all sorts, they were 1% high and 2% for 50 bond lengths, and 1% high and 13% for 53 coordination numbers. No formation energy or thermal conductivity was compared.", "properties": {"density": {"bar": "met", "least_change_taken_as_resolved": "12%"}, "Young's modulus": {"bar": "missed, with an error in a change of 21% (23% among films), against a bar of 11% and 64% for predicting no change", "least_change_taken_as_resolved": "26%"}, "refractive index": {"bar": "missed, with an error in a change of 4.1% among films, against a bar of 3.5% and 19% for predicting no change", "least_change_taken_as_resolved": "7%"}, "dielectric constant κ": {"bar": "missed, with an error in a change of 37% (45% among films), against a bar of 15% and 90% for predicting no change", "least_change_taken_as_resolved": "57%"}, "Tauc gap": {"bar": "missed, with an error in a change of 23%, against a bar of 9% and 39% for predicting no change", "least_change_taken_as_resolved": "26%"}, "mean bond length": {"bar": "missed, with an error in a change of 2.7% among films, against a bar of 2% and 22% for predicting no change", "least_change_taken_as_resolved": "4%"}, "mean coordination number": {"bar": "missed, with an error in a change of 13% (15% among films), against a bar of 10% and 69% for predicting no change", "least_change_taken_as_resolved": "17%"}}}, "atoms_in_the_cell": {"Ca": 17, "N": 24, "O": 35, "Si": 27}, "density_g_per_cm3": 2.98, "youngs_modulus_gpa": 115.067, "mean_coordination": 5.0, "mean_bond_length_angstrom": 2.077, "formation_energy_ev_per_atom": -2.391, "static_dielectric_constant": 10.136, "refractive_index": 1.818, "tauc_gap_ev": 5.341, "bulk_modulus_gpa": 91.799, "shear_modulus_gpa": 44.562, "electronic_dielectric_constant": 3.228, "hse06_gap_between_levels_at_gamma_ev": 4.546, "failures": [], "structure_from_the_learned_potential": {"cubic_cell_side_angstrom": 10.933, "positions_angstrom": {"Ca": [[10.416, 6.307, 6.867], [2.445, 1.298, 7.12], [4.662, 8.747, 2.489], [3.528, 8.326, 9.835], [1.484, 6.643, 4.214], [7.418, 7.367, 1.267], [5.147, 0.313, 10.787], [2.209, 1.249, 0.078], [10.293, 0.746, 2.135], [3.516, 5.422, 8.129], [0.778, 3.855, 9.145], [4.317, 8.523, 6.495], [8.465, 1.628, 6.544], [8.268, 1.241, 10.164], [3.572, 2.905, 2.803], [10.108, 9.839, 5.433], [6.947, 2.423, 2.959]], "N": [[4.999, 4.418, 9.635], [3.778, 4.973, 1.169], [9.752, 2.416, 8.647], [9.663, 5.457, 3.294], [8.051, 6.02, 5.514], [7.32, 6.412, 9.856], [8.201, 10.932, 3.387], [5.355, 4.344, 3.398], [7.763, 7.965, 4.006], [9.772, 5.286, 8.79], [7.819, 3.715, 10.028], [7.831, 8.806, 8.579], [9.011, 10.147, 0.784], [9.789, 7.94, 10.18], [3.167, 5.114, 5.191], [9.369, 5.466, 0.578], [0.699, 9.629, 0.872], [2.197, 2.498, 4.872], [10.626, 8.612, 7.54], [8.478, 3.404, 4.865], [5.654, 9.764, 4.559], [1.123, 5.887, 1.803], [0.725, 0.157, 4.097], [6.691, 4.727, 1.044]], "O": [[9.794, 10.657, 9.079], [1.625, 1.764, 2.222], [4.356, 2.322, 0.636], [10.718, 0.735, 6.773], [9.878, 7.682, 1.879], [2.372, 6.233, 10.084], [2.545, 9.227, 7.949], [10.66, 2.652, 3.619], [3.313, 10.717, 5.156], [0.348, 4.587, 5.248], [5.892, 4.405, 5.945], [5.118, 7.394, 8.455], [3.355, 10.157, 0.807], [7.896, 3.897, 7.355], [1.159, 1.206, 9.024], [6.904, 0.86, 1.028], [5.203, 1.189, 6.186], [6.613, 8.099, 6.467], [4.99, 1.302, 3.544], [2.423, 9.148, 3.125], [2.0, 3.759, 7.261], [6.706, 9.386, 2.132], [2.909, 7.726, 1.141], [5.284, 6.683, 4.946], [5.666, 10.048, 7.583], [2.491, 3.402, 10.274], [8.065, 10.338, 6.247], [10.346, 7.508, 4.848], [4.193, 0.94, 8.692], [6.878, 1.237, 8.355], [8.839, 2.779, 1.48], [5.831, 8.736, 10.521], [1.727, 6.871, 7.041], [1.574, 8.915, 5.532], [5.504, 6.833, 2.168]], "Si": [[7.541, 4.415, 5.849], [6.494, 4.839, 10.193], [5.316, 5.251, 1.986], [1.151, 1.787, 3.807], [9.566, 9.01, 8.798], [9.053, 6.779, 4.253], [1.98, 3.966, 5.642], [4.816, 5.037, 4.823], [8.855, 3.838, 8.679], [9.959, 3.98, 4.245], [9.14, 6.312, 9.989], [5.478, 0.762, 7.761], [4.885, 0.322, 4.784], [6.475, 7.839, 9.315], [3.971, 3.741, 10.812], [2.164, 9.208, 1.432], [1.345, 8.445, 7.209], [7.743, 10.609, 1.729], [10.648, 0.994, 8.36], [2.454, 6.091, 0.774], [10.134, 8.884, 0.704], [7.152, 9.452, 7.184], [10.409, 6.053, 1.816], [7.171, 9.634, 3.818], [8.307, 4.085, 0.735], [6.819, 7.167, 5.202], [1.974, 10.077, 4.436]]}}, "structure_relaxed_by_dft": {"cubic_cell_side_angstrom": 10.919, "positions_angstrom": {"Ca": [[10.415, 6.292, 6.849], [2.439, 1.308, 7.111], [4.659, 8.724, 2.492], [3.519, 8.311, 9.83], [1.505, 6.666, 4.231], [7.414, 7.382, 1.25], [5.142, 0.308, 10.784], [2.228, 1.242, 0.073], [10.287, 0.744, 2.117], [3.53, 5.422, 8.109], [0.792, 3.856, 9.14], [4.295, 8.514, 6.474], [8.467, 1.623, 6.528], [8.26, 1.233, 10.142], [3.565, 2.913, 2.802], [10.095, 9.826, 5.423], [6.935, 2.423, 2.938]], "N": [[4.993, 4.405, 9.618], [3.787, 4.962, 1.171], [9.745, 2.408, 8.623], [9.636, 5.448, 3.288], [8.031, 6.017, 5.512], [7.314, 6.394, 9.833], [8.19, 0.019, 3.38], [5.369, 4.339, 3.405], [7.754, 7.973, 4.011], [9.767, 5.272, 8.766], [7.819, 3.705, 10.01], [7.807, 8.808, 8.571], [8.99, 10.124, 0.771], [9.775, 7.927, 10.166], [3.151, 5.108, 5.165], [9.364, 5.455, 0.573], [0.696, 9.622, 0.89], [2.194, 2.486, 4.865], [10.601, 8.596, 7.529], [8.448, 3.4, 4.851], [5.64, 9.762, 4.559], [1.128, 5.863, 1.82], [0.716, 0.149, 4.077], [6.685, 4.694, 1.042]], "O": [[9.779, 10.646, 9.059], [1.625, 1.766, 2.211], [4.36, 2.314, 0.646], [10.719, 0.728, 6.758], [9.862, 7.668, 1.878], [2.368, 6.216, 10.072], [2.539, 9.217, 7.954], [10.64, 2.641, 3.619], [3.303, 10.714, 5.153], [0.342, 4.578, 5.241], [5.865, 4.413, 5.96], [5.101, 7.382, 8.442], [3.36, 10.135, 0.829], [7.878, 3.883, 7.345], [1.162, 1.208, 9.019], [6.903, 0.871, 1.019], [5.19, 1.211, 6.18], [6.59, 8.095, 6.46], [4.985, 1.315, 3.539], [2.423, 9.108, 3.142], [1.999, 3.751, 7.25], [6.69, 9.387, 2.133], [2.908, 7.704, 1.147], [5.257, 6.686, 4.935], [5.635, 10.044, 7.565], [2.487, 3.391, 10.277], [8.046, 10.324, 6.221], [10.336, 7.502, 4.839], [4.184, 0.965, 8.697], [6.884, 1.22, 8.338], [8.855, 2.771, 1.474], [5.825, 8.709, 10.522], [1.733, 6.864, 7.016], [1.572, 8.908, 5.538], [5.519, 6.823, 2.162]], "Si": [[7.516, 4.411, 5.845], [6.49, 4.822, 10.174], [5.326, 5.238, 1.989], [1.147, 1.778, 3.799], [9.541, 8.996, 8.787], [9.035, 6.777, 4.244], [1.973, 3.959, 5.625], [4.803, 5.033, 4.819], [8.847, 3.828, 8.659], [9.936, 3.972, 4.236], [9.136, 6.297, 9.967], [5.464, 0.774, 7.755], [4.871, 0.333, 4.781], [6.465, 7.818, 9.302], [3.974, 3.731, 10.8], [2.161, 9.186, 1.446], [1.337, 8.437, 7.208], [7.737, 10.602, 1.725], [10.639, 0.989, 8.347], [2.457, 6.069, 0.784], [10.124, 8.868, 0.7], [7.129, 9.45, 7.175], [10.398, 6.039, 1.818], [7.162, 9.642, 3.826], [8.307, 4.074, 0.727], [6.801, 7.164, 5.197], [1.967, 10.066, 4.435]]}}, "run_times": ["melt and quench on the learned potential PET-MAD-S 1.6 (with VASP's single points, to correct its pressure), 6 runs (102 to 103 atoms): 4,153 to 19,185 s each on 4 vCPUs (AMD EPYC, Intel Xeon).", "r²SCAN+rVV10 relaxation in VASP, 6 runs (102 to 103 atoms): 255 to 511 s each on 16 vCPUs (AMD EPYC, Intel Xeon).", "r²SCAN response to a field in VASP, 4 runs (102 to 103 atoms): 1,104 to 1,558 s each on 16 vCPUs (AMD EPYC, Intel Xeon).", "r²SCAN+rVV10 force constants in VASP, 4 runs (102 to 103 atoms): 456 to 734 s each on 16 vCPUs (AMD EPYC, Intel Xeon).", "r²SCAN+rVV10 elastic constants in VASP, 6 runs (102 to 103 atoms): 678 to 1,160 s each on 16 vCPUs (AMD EPYC, Intel Xeon).", "HSE06 levels in VASP, 4 runs (102 to 103 atoms): 168 to 274 s each on 16 vCPUs (AMD EPYC).", "r²SCAN optical spectrum in VASP, 4 runs (102 to 103 atoms): 531 to 873 s each on 16 vCPUs (AMD EPYC, Intel Xeon)."]}